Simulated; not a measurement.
{"formula": "YCuAuGe2", "space_group": "I-4m2", "property": "relaxed structure and formation energy", "method": {"name": "r²SCAN", "program": "our DFT code", "known_error": "On alloys and other crystals with few anions or none in our tests, it missed measured formation enthalpies by 0.05 eV per atom and volumes by 1.5% on average. Its competing phases and elements may have used any of our builds. Put on one zero, their energies agreed within 0.13 meV per atom in nine of ten, but about one magnetic run in fifty ended in another state."}, "notes": ["A learned potential took the relaxation's first steps, and DFT finished it. No distortion of lower symmetry was looked for, except any that an order of spins or orbitals brings, so the crystal may be unstable against one.", "The values with spin–orbit coupling rest on a further run, with no atom moved. All the others leave it out. In our tests on six compounds, our DFT code and VASP differed by 0.01 eV per atom on average in the coupling's effect on the formation energy.", "The hull is built from a list of measured and predicted phases of these elements, in the same method. Most of those were relaxed by a learned potential and then loosely by DFT, which in a few left the potential's cell as it was.", "In our tests the cohesive energies of 22 transition metals missed by 0.4 eV per atom on average, and a compound carries its elements' errors in proportion.", "The states at the Fermi level are averaged over about 0.1 eV.", "The formation energy is relative to hcp Y (ferromagnetic in r²SCAN, unlike the real metal; the moments lower that metal by about 40 meV per Y atom), fcc Cu, fcc Au and diamond Ge.", "Our list of phases has no other structure of this formula, so none was compared."], "values": {"formation_energy_eV_per_atom": -0.516, "energy_above_hull_meV_per_atom": 50, "cohesive_energy_eV_per_atom": 4.35, "band_gap_eV": 0.0, "states_at_fermi_level_per_eV_per_atom": 0.2, "unenhanced_sommerfeld_coefficient_mJ_per_K2_per_mol_of_atoms": 0.47, "density_g_per_cm3": 9.03, "volume_Å3_per_atom": 18.19, "magnetic_order": "none", "formation_energy_with_spin_orbit_eV_per_atom": -0.527, "band_gap_with_spin_orbit_eV": 0.0, "states_at_fermi_level_with_spin_orbit_per_eV_per_atom": 0.2, "dimensions_of_bonding": 3, "is_polar": false, "nearest_neighbours_Å": {"Ge–Ge": 2.41, "Au–Ge": 2.53, "Cu–Ge": 2.53, "Y–Ge": 3.17}, "neighbours": {"Y": "8 Ge at 3.17 Å, 4 Cu at 3.36 Å and 4 Au at 3.36 Å", "Cu": "4 Ge at 2.53 Å, 4 Au at 2.93 Å and 4 Y at 3.36 Å", "Au": "4 Ge at 2.53 Å, 4 Cu at 2.93 Å and 4 Y at 3.36 Å", "Ge": "1 Ge at 2.41 Å, 2 Cu at 2.53 Å, 2 Au at 2.53 Å and 4 Y at 3.17 Å"}, "lowest_mixture_of_other_formulas": [{"formula": "YCu2Ge2", "space_group": "I4/mmm", "share_of_atoms": 0.5, "formation_energy_eV_per_atom": -0.552, "structure_is_from": "the Materials Project"}, {"formula": "YAu2Ge", "space_group": "Pnma", "share_of_atoms": 0.4, "formation_energy_eV_per_atom": -0.725, "structure_is_by_analogy": true}, {"formula": "Ge", "share_of_atoms": 0.1}], "energy_above_that_mixture_meV_per_atom": 50}, "structure": {"cell": {"a": 4.145, "c": 10.59}, "sites": [["Y", "2a", 0, 0, 0], ["Cu", "2c", 0, 0.5, 0.25], ["Au", "2d", 0, 0.5, 0.75], ["Ge", "4e", 0, 0, 0.3862]], "relaxed_in": "r²SCAN", "before_relaxation": {"source": "a calculated one from the Alexandria database", "space_group": "I-4m2", "cell": {"a": 4.202, "c": 10.618}, "sites": [["Y", "2a", 0, 0, 0], ["Cu", "2c", 0, 0.5, 0.25], ["Au", "2d", 0, 0.5, 0.75], ["Ge", "4e", 0, 0, 0.3851]]}}, "notes_on_the_results": {"notes": ["No lower state came from starting with parallel spins."]}, "run_times": {"relaxation_and_ground_state": ["The learned potential PET-MAD, first guess at the structure, which DFT may not use (5 atoms): 19 s on 4 vCPUs (Intel Xeon).", "Our DFT code, r²SCAN single point, 5 runs (5 atoms): from 6 s (128 k-points, spin-polarised) to 15 s (972 k-points) on 4 vCPUs (AMD EPYC), summing to 50 s.", "Our DFT code, r²SCAN relaxation (5 atoms, 400 k-points, 6 steps): 15 s on 4 vCPUs (AMD EPYC).", "Our DFT code, r²SCAN single point with band energies (5 atoms, 512 k-points, bands at 210 k-points): 23 s on 4 vCPUs (AMD EPYC).", "Our DFT code, r²SCAN single point with density of states (5 atoms, 243 k-points, 1,944-point k-mesh for the density of states): 19 s on 4 vCPUs (AMD EPYC).", "Our DFT code, r²SCAN+SOC single point with density of states (5 atoms, 243 k-points, 1,944-point k-mesh for the density of states): 14 s on 16 vCPUs (AMD EPYC).", "Together these used 12 vCPU-minutes."]}}